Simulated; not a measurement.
{"formula": "Hf2V3Ga", "space_group": "R-3m", "property": "relaxed structure and formation energy", "method": {"name": "r²SCAN", "program": "dft", "known_error": "On magnetic metals in our tests, it missed measured formation enthalpies by 0.08 eV per atom and volumes by 2% on average. Its competing phases and elements may have used any of our builds. Put on one zero, their energies agreed within 0.13 meV per atom in nine of ten, but about one magnetic run in fifty ended in another state."}, "notes": ["A learned potential took the relaxation's first steps, and DFT finished it. No distortion of lower symmetry was looked for, except any that an order of spins or orbitals brings, so the crystal may be unstable against one.", "The values with spin–orbit coupling rest on a further run, with no atom moved and the spins started along c. All the others leave it out.", "The hull is built from a list of measured and predicted phases of these elements, in the same method. Most of those were relaxed by a learned potential and then loosely by DFT, which in a few left the potential's cell as it was.", "In our tests the cohesive energies of 22 transition metals missed by 0.4 eV per atom on average, and a compound carries its elements' errors in proportion.", "The states at the Fermi level are averaged over about 0.1 eV.", "The formation energy is relative to hcp Hf, bcc V and α-Ga.", "Our list of phases has no other structure of this formula, so none was compared.", "r²SCAN can give a metal moments that are too large, or that the real one lacks, and can choose the wrong order."], "caution": "Some of these results are doubtful; see the notes after them.", "values": {"formation_energy_eV_per_atom": -0.193, "energy_above_hull_meV_per_atom": 40, "cohesive_energy_eV_per_atom": 5.12, "band_gap_eV": 0.0, "states_at_fermi_level_per_eV_per_atom": 1.11, "unenhanced_sommerfeld_coefficient_mJ_per_K2_per_mol_of_atoms": 2.6, "density_g_per_cm3": 9.56, "volume_Å3_per_atom": 16.77, "magnetic_order": "ferrimagnetic", "kind_of_order_is_decided_in_this_method": true, "net_moment_μB_per_formula_unit": 1.41, "formation_energy_with_spin_orbit_eV_per_atom": -0.196, "band_gap_with_spin_orbit_eV": 0.0, "states_at_fermi_level_with_spin_orbit_per_eV_per_atom": 1.09, "dimensions_of_bonding": 3, "is_polar": false, "nearest_neighbours_Å": {"V–V": 2.59, "V–Ga": 2.63, "Hf–Ga": 3.04}, "neighbours": {"Hf": "3 Ga at 3.04 Å, 9 V (6 at 3.06 and 3 at 3.09 Å) and 4 Hf (3 at 3.19 and 1 at 3.23 Å)", "V": "4 V at 2.59 Å, 2 Ga at 2.63 Å and 6 Hf (4 at 3.06 and 2 at 3.09 Å) [icosahedron]", "Ga": "6 V at 2.63 Å and 6 Hf at 3.04 Å [icosahedron]"}, "lowest_mixture_of_other_formulas": [{"formula": "Hf2Ga", "space_group": "I4/mcm", "share_of_atoms": 0.5, "formation_energy_eV_per_atom": -0.466, "structure_is_from": "the Materials Project"}, {"formula": "V", "share_of_atoms": 0.5}], "energy_above_that_mixture_meV_per_atom": 40}, "structure": {"cell": {"a": 5.185, "c": 12.969}, "sites": [["Hf", "6c", 0, 0, 0.3753], ["V", "9d", 0.5, 0, 0.5], ["Ga", "3a", 0, 0, 0]], "relaxed_in": "r²SCAN", "before_relaxation": {"source": "a calculated one from the Alexandria database", "space_group": "R-3m", "cell": {"a": 5.099, "c": 13.166}, "sites": [["Hf", "6c", 0, 0, 0.3755], ["V", "9d", 0.5, 0, 0.5], ["Ga", "3a", 0, 0, 0]]}}, "notes_on_the_results": {"notes": ["A non-collinear magnetic order, of which none was calculated, is likely to be lower.", "In its magnetic order, a distortion strains the crystal by up to 0.9%, which is averaged out in the structure that is given."]}, "run_times": {"relaxation_and_ground_state": ["The learned potential PET-OMat, first guess at the structure, which DFT may not use (6 atoms): 9 s on 4 vCPUs (AMD EPYC).", "r²SCAN single point, 14 runs (6 atoms): from 7 s (7×7×7 k-mesh, light settings) to 29 s (1,024 k-points, spin-polarised) on 4 vCPUs (AMD EPYC), summing to 3.8 min.", "r²SCAN single point, 9 runs (spin-polarised): from 16 s to 59 s (both of those: 12 atoms, 200 k-points, light settings) on 16 vCPUs (AMD EPYC), summing to 5.0 min.", "r²SCAN relaxation, 4 runs (spin-polarised): from 12 s (6 atoms, 7×7×7 k-mesh, 6 steps) to 62 s (12 atoms, 192 k-points, 9 steps) on 16 vCPUs (AMD EPYC), summing to 1.9 min.", "r²SCAN single point, 2 runs (12 atoms, 200 k-points, spin-polarised, light settings): 2.4 to 4.1 min each on 4 vCPUs (AMD EPYC).", "r²SCAN single point (12 atoms, 216 k-points, spin-polarised, light settings): 1.9 min on 16 vCPUs (AMD EPYC).", "r²SCAN single point with band energies (6 atoms, 1,024 k-points, bands at 578 k-points, spin-polarised): 35 s on 16 vCPUs (AMD EPYC).", "r²SCAN single point with density of states (6 atoms, 6×6×6 k-mesh, 12×12×12 k-mesh for the density of states, spin-polarised): 17 s on 16 vCPUs (AMD EPYC).", "r²SCAN+SOC single point with density of states (6 atoms, 6×6×6 k-mesh, 12×12×12 k-mesh for the density of states): 67 s on 16 vCPUs (AMD EPYC).", "Together these used 3.5 vCPU-hours."]}}